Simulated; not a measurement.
{"formula": "Fe2O3", "space_group": "Pbcn", "property": "Raman spectrum", "method": {"name": "harmonic modes at Γ, from force constants by displacements in r²SCAN+U, and Raman tensors by perturbation theory in PBEsol, with Placzek's formula for a powder's areas at 532 nm and 300 K, off resonance", "program": "The DFT code, with our own scripts for the modes, their symmetries and their areas", "known_error": "In our tests on 11 magnets with a gap, ten of them with a U, half of 62 measured Raman lines were met within 1.2%, and nine in ten within 3.8%."}, "notes": ["Strongest means of largest area. Widths aren't calculated, and a narrow line may stand taller.", "At third order the DFT code takes a magnet only in a GGA without a U, whose gap is usually far too narrow, and the response may then be several times too large. So the lines' areas, the permittivity and any longitudinal frequency are unsettled, and nothing that rests on them counts as a value.", "Only a few kinds of bond are examined in naming a mode's motion, so it may also stretch others.", "Scattering by magnons is left out.", "The remaining notes are on the crystal's structure and ground state.", "A real form can lie above another if it is made at high pressure or temperature. DFT can also misrank two forms, as r²SCAN puts rutile above anatase, and hcp Co above bcc.", "In our tests on oxides, the gap in r²SCAN with a U missed measured ones by 0.5 eV on average, and was about as often too wide as too narrow.", "r²SCAN+U can choose the wrong magnetic order, or give one to a crystal that really has none."], "caution": "Some of these results are doubtful; see the notes after them.", "values": {"lines_allowed_by_symmetry": 30, "strongest_line_cm-1": null, "strongest_line_percent_of_area": null, "strongest_line_efficiency_1e-9_per_cm_per_sr": null, "total_efficiency_1e-9_per_cm_per_sr": null, "lines": [{"frequency_cm-1": 158, "symmetry": "B1g", "area_percent_of_strongest": null, "kinetic_energy_and_motion": "Fe 96%"}, {"frequency_cm-1": 169, "symmetry": "B3g", "area_percent_of_strongest": null, "kinetic_energy_and_motion": "Fe 95%"}, {"frequency_cm-1": 196, "symmetry": "Ag", "area_percent_of_strongest": null, "kinetic_energy_and_motion": "Fe 95%"}, {"frequency_cm-1": 205, "symmetry": "B3g", "area_percent_of_strongest": null, "kinetic_energy_and_motion": "Fe 91%"}, {"frequency_cm-1": 215, "symmetry": "B1g", "area_percent_of_strongest": null, "kinetic_energy_and_motion": "Fe 84%, O 16%"}, {"frequency_cm-1": 222, "symmetry": "Ag", "area_percent_of_strongest": null, "kinetic_energy_and_motion": "Fe 86%"}, {"frequency_cm-1": 229, "symmetry": "B2g", "area_percent_of_strongest": null, "kinetic_energy_and_motion": "Fe 98%"}, {"frequency_cm-1": 246, "symmetry": "B3g", "area_percent_of_strongest": null, "kinetic_energy_and_motion": "Fe 94%"}, {"frequency_cm-1": 263, "symmetry": "B1g", "area_percent_of_strongest": null, "kinetic_energy_and_motion": "Fe 91%"}, {"frequency_cm-1": 263, "symmetry": "B2g", "area_percent_of_strongest": null, "kinetic_energy_and_motion": "Fe 91%"}, {"frequency_cm-1": 269, "symmetry": "B2g", "area_percent_of_strongest": null, "kinetic_energy_and_motion": "O 91%"}, {"frequency_cm-1": 279, "symmetry": "Ag", "area_percent_of_strongest": null, "kinetic_energy_and_motion": "O 64%, Fe 36%"}, {"frequency_cm-1": 297, "symmetry": "B3g", "area_percent_of_strongest": null, "kinetic_energy_and_motion": "O 93%"}, {"frequency_cm-1": 311, "symmetry": "Ag", "area_percent_of_strongest": null, "kinetic_energy_and_motion": "Fe 53%, O 47%"}, {"frequency_cm-1": 357, "symmetry": "B1g", "area_percent_of_strongest": null, "kinetic_energy_and_motion": "O 80%, Fe 20%"}, {"frequency_cm-1": 387, "symmetry": "B1g", "area_percent_of_strongest": null, "kinetic_energy_and_motion": "O 98%"}, {"frequency_cm-1": 392, "symmetry": "B2g", "area_percent_of_strongest": null, "kinetic_energy_and_motion": "Fe 73%, O 27%"}, {"frequency_cm-1": 402, "symmetry": "Ag", "area_percent_of_strongest": null, "kinetic_energy_and_motion": "O 75%, Fe 25%; stretches Fe–O"}, {"frequency_cm-1": 409, "symmetry": "B3g", "area_percent_of_strongest": null, "kinetic_energy_and_motion": "O 94%"}, {"frequency_cm-1": 420, "symmetry": "B2g", "area_percent_of_strongest": null, "kinetic_energy_and_motion": "O 82%, Fe 18%; stretches Fe–O"}, {"frequency_cm-1": 422, "symmetry": "B1g", "area_percent_of_strongest": null, "kinetic_energy_and_motion": "O 96%; stretches Fe–O"}, {"frequency_cm-1": 425, "symmetry": "B3g", "area_percent_of_strongest": null, "kinetic_energy_and_motion": "O 97%; stretches Fe–O"}, {"frequency_cm-1": 492, "symmetry": "Ag", "area_percent_of_strongest": null, "kinetic_energy_and_motion": "O 97%; stretches Fe–O"}, {"frequency_cm-1": 531, "symmetry": "B2g", "area_percent_of_strongest": null, "kinetic_energy_and_motion": "O 97%; stretches Fe–O"}, {"frequency_cm-1": 539, "symmetry": "Ag", "area_percent_of_strongest": null, "kinetic_energy_and_motion": "O 98%; stretches Fe–O"}, {"frequency_cm-1": 550, "symmetry": "B3g", "area_percent_of_strongest": null, "kinetic_energy_and_motion": "O 97%; stretches Fe–O"}, {"frequency_cm-1": 573, "symmetry": "B1g", "area_percent_of_strongest": null, "kinetic_energy_and_motion": "O 98%; stretches Fe–O"}, {"frequency_cm-1": 621, "symmetry": "B2g", "area_percent_of_strongest": null, "kinetic_energy_and_motion": "O 92%; stretches Fe–O"}, {"frequency_cm-1": 661, "symmetry": "B3g", "area_percent_of_strongest": null, "kinetic_energy_and_motion": "O 98%; stretches Fe–O"}, {"frequency_cm-1": 663, "symmetry": "B1g", "area_percent_of_strongest": null, "kinetic_energy_and_motion": "O 98%; stretches Fe–O"}], "optical_modes_by_where_symmetry_allows_them": {"Raman": "7Ag + 8B1g + 7B2g + 8B3g", "infrared": "7B1u + 6B2u + 7B3u", "neither Raman nor infrared": "7Au"}, "mean_electronic_permittivity_in_PBEsol": null}, "structure": {"cell": {"a": 7.423, "b": 5.07, "c": 5.241}, "sites": [["Fe", "8d", 0.113, 0.248, 0.0273], ["O", "4c", 0, 0.9527, 0.25], ["O", "8d", 0.1538, 0.3929, 0.4001]], "relaxed_in": "r²SCAN+U (U = 2.5 eV on Fe)", "starting_structure": "a calculated one from the Materials Project"}, "ground_state": {"method": "r²SCAN+U", "program": "dft", "energy_above_hull_meV_per_atom": 58, "magnetic_order": "antiferromagnetic"}, "notes_on_the_results": {"notes": ["By the unsettled areas, the line of largest area, at 279 cm⁻¹ and of symmetry Ag, has an efficiency of 351650 × 10⁻⁹ per cm and steradian, and 30% of the area of all the lines. Together, they have 1169701 × 10⁻⁹ per cm and steradian.", "In the vibration at 279 cm⁻¹, with the largest move of an atom taken as 0.1 Å, the first-order changes of length include −0.07 to +0.13 Å for Fe–O (1.96 to 2.15 Å long, and changing most at 2.11).", "For the three strongest lines by the unsettled areas, the sites with at least 15% of the kinetic energy are: O2 (51%) and Fe (36%) in the Ag line at 279 cm⁻¹; O1 (57%) and O2 (36%) in the B3g line at 297 cm⁻¹; Fe (86%) in the Ag line at 222 cm⁻¹. An element's sites are numbered in the structure's order.", "With a least direct gap of only 0.23 eV in PBEsol, the Raman strengths are rough, and in our test a gap of 1.2 eV gave ZnO the wrong strongest line. They grow fast as a gap narrows, so any error in the gap shows in them, and a laser of 2.33 eV that is near the real gap, or above it, gives other strengths, by resonance.", "A separate calculation of its harmonic spectrum, by frozen waves, found no imaginary mode at its own wavevectors.", "The remaining notes are on the crystal's structure and ground state.", "The crystal lies 58 meV per atom above another structure of this formula, a measured one (COD 2101167) in space group R-3c."]}, "run_times": {"this_property": ["r²SCAN+U finite-difference Γ-point phonons with their ground state (20 atoms, 90 k-points, spin-polarised): 5.0 min on 16 vCPUs (AMD EPYC).", "PBEsol single point (20 atoms, 75 k-points, spin-polarised): 16 s on 4 vCPUs (AMD EPYC).", "PBEsol single point (20 atoms, 200 k-points, spin-polarised): 12 s on 16 vCPUs (AMD EPYC).", "PBEsol DFPT Raman tensors and χ⁽²⁾ with their ground state (20 atoms, 75 k-points, 1,152-point k-mesh for the field's response in a reduced basis, spin-polarised): 3.0 h on 32 vCPUs (Intel Xeon).", "PBEsol single point with band energies, 3 runs (20 atoms, 200 k-points, spin-polarised): from 18 s (bands at 48 k-points) to 25 s (bands at 202 k-points) on 16 vCPUs (AMD EPYC), summing to 63 s.", "Together these used 98 vCPU-hours."]}}